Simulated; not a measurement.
{"title": "Ru dissolved in Pd₂Si", "series": ["Guests in Pd₂Si, between the sites", "Guests in Pd₂Si, on the Pd site", "Guests in Pd₂Si, on the Si site", "Ru in silicides, between the sites", "Ru in silicides, on a metal's site", "Ru in silicides, on a non-metal's site"], "method": "Plane-wave PAW DFT in our DFT code, in a neutral periodic cell of the ideal crystal, of fixed size, at 0 K, with no zero-point energy or spin–orbit coupling. The learned potential PET-OMat-S 1.0 proposed starting structures, and gives none of the values. r²SCAN relaxed them with quicker settings: a 2×2×2 k-mesh, a smearing of 0.2 eV, coarser grids, larger cores for a host's late metals, and plane waves that fade out around 390 eV. r²SCAN's energies are single points at those structures, on a 6×6×5 mesh (interpolated from a coarser one) with that cutoff at 450 eV and a search for lower electronic and magnetic states, and are extrapolated from a smearing of 0.1 eV to none. PBEsol, RPBE and optB86b-vdW gave single points on the coarse mesh, with spin only where r²SCAN has moments and with those structures stretched to each one's own lattice, and take r²SCAN's correction for the mesh.", "definitions": "A solution energy is that of putting one guest atom in the crystal, and is positive where that costs energy. The guest comes from hexagonal close-packed Ru. A removed host atom goes to a reservoir at either of two limits. Each is where the host meets that pure element (face-centred cubic Pd; diamond-cubic Si) or, if that comes first, where the other element's vacancies cost nothing. Each method has its own limits, which are named as in r²SCAN. These are outer bounds, which ignore antisites, the host's other compounds and any that the guest would form. A relaxation volume is by how much the defect would swell the crystal at a fixed shape (which the bulk modulus also assumes), from the cell's pressure. The strain energy is roughly what that swelling would take off the solution energy, and hasn't been taken off. A route's highest saddle includes the making of any vacancy, and so is its activation energy in equilibrium, along its easiest direction. Routes and sites that aren't listed aren't compared, and may be lower.", "known_errors": "These solution energies haven't been checked against measurements. In compounds, activation energies were on average 51% off the measured ones, and 9 of 10 were too high. That misses our mark for the values. In tests, a final mesh 1.6 times as dense moved 9 solution energies by 0.03 eV on average (0.9% of their size, and 0.06 eV at most). Cells of twice the size moved 15 solution energies by 0.05 eV on average (1.4% of their size, and 0.19 eV at most). VASP in our DFT code's place moved 9 solution energies by 0.01 eV on average (0.3% of their size, and 0.03 eV at most).", "host": {"name": "Pd₂Si", "structure": "Fe₂P type", "space_group": "P-62m (189)", "r²SCAN lattice constants, Å": [6.468, 6.468, 3.505], "r²SCAN bulk modulus, GPa": 194, "supercell": "108 sites, at least 11.2 Å from their images", "formation energy, eV per atom": {"r²SCAN": -0.69, "PBEsol": -0.76, "RPBE": -0.66, "optB86b-vdW": -0.67}, "r²SCAN mean Bader charges, e": {"Pd": -0.38, "Si": 0.77}, "r²SCAN chemical potentials, in eV from the pure elements'": {"Pd-rich": {"Pd": 0.0, "Si": -2.08}, "Si-rich": {"Pd": -1.04, "Si": 0.0}}}, "sites": {"on the Pd site": {"solution energy, eV": {"against pure Pd": {"r²SCAN": 0.78, "PBEsol": 0.96, "RPBE": 0.73, "optB86b-vdW": 0.83}, "Pd-rich": {"r²SCAN": 0.78, "PBEsol": 0.96, "RPBE": 0.73, "optB86b-vdW": 0.83}, "Si-rich": {"r²SCAN": -0.26, "PBEsol": -0.19, "RPBE": -0.27, "optB86b-vdW": -0.18}}, "agreement": "r²SCAN, PBEsol, RPBE and optB86b-vdW put its value against pure Pd from 0.73 to 0.96 eV, a spread of 29% of r²SCAN's value.", "in r²SCAN": {"guest's nearest atoms' distances, Å": {"Si": [2.34, 2.34, 2.37, 2.37], "Pd": [2.88, 2.89, 2.89, 2.89, 2.9, 2.9, 2.96, 2.97]}, "guest's Bader charge, e": -0.76, "guest's Bader volume, Å³": 16.5, "guest's moment, μB": 0.0, "relaxation volume, Å³": -0.3, "those distances in the perfect crystal, Å": {"Si": [2.41, 2.41, 2.45, 2.45], "Pd": [2.82, 2.82, 2.85, 2.85, 2.85, 2.85, 2.96, 2.96]}, "guest's distance from the site, Å": 0.03, "largest move of a host atom, Å": 0.1, "strain energy of the fixed cell, eV": 0.0, "atoms around the guest (x y z from it, Å)": "Si -1.48 -1.81 0.00; Si -1.48 1.81 0.00; Si 1.63 0.00 -1.72; Si 1.63 0.00 1.72; Pd 0.41 -2.22 1.79; Pd 0.41 -2.23 -1.78; Pd 0.41 2.23 -1.79; Pd 0.42 2.23 1.79; Pd -2.26 0.01 1.81; Pd -2.26 0.01 -1.81; Pd 2.55 1.51 0.00; Pd 2.55 -1.51 0.00", "each Wyckoff site's energy over the lowest, with the quicker settings, eV": [["3f", 0.0], ["3g", 0.19]]}}, "on the Si site": {"solution energy, eV": {"against pure Si": {"r²SCAN": 3.33, "PBEsol": 4.12, "RPBE": 3.26, "optB86b-vdW": 3.69}, "Pd-rich": {"r²SCAN": 1.26, "PBEsol": 1.83, "RPBE": 1.27, "optB86b-vdW": 1.67}, "Si-rich": {"r²SCAN": 3.33, "PBEsol": 4.12, "RPBE": 3.26, "optB86b-vdW": 3.69}}, "agreement": "r²SCAN, PBEsol, RPBE and optB86b-vdW put its value against pure Si from 3.26 to 4.12 eV, a spread of 26% of r²SCAN's value.", "in r²SCAN": {"guest's nearest atoms' distances, Å": {"Pd": [2.54, 2.55, 2.55, 2.88, 2.89, 2.89, 2.89, 2.89, 2.89], "Si": [2.55, 2.56]}, "guest's Bader charge, e": 0.07, "guest's Bader volume, Å³": 15.4, "guest's moment, μB": 1.78, "relaxation volume, Å³": 10.8, "guest's moment in the other methods, μB": {"PBEsol": 0.0, "RPBE": 1.11, "optB86b-vdW": 0.0}, "those distances in the perfect crystal, Å": {"Pd": [2.41, 2.41, 2.41, 2.65, 2.65, 2.65, 2.65, 2.65, 2.65]}, "guest's distance from the site, Å": 0.0, "largest move of a host atom, Å": 0.96, "strain energy of the fixed cell, eV": 0.05, "atoms around the guest (x y z from it, Å)": "Pd 1.63 -1.95 0.00; Pd -2.51 -0.44 0.00; Pd 0.88 2.39 0.00; Si 0.00 0.00 2.55; Si 0.00 0.00 -2.55; Pd -1.52 1.72 -1.75; Pd -0.72 -2.18 -1.75; Pd 2.25 0.46 -1.75; Pd -1.52 1.72 1.75; Pd -0.72 -2.18 1.75; Pd 2.25 0.47 1.75", "each Wyckoff site's energy over the lowest, with the quicker settings, eV": [["2c", 0.0], ["1b", 1.59]]}}, "added, as an interstitial": {"solution energy, eV": {"r²SCAN": 0.9, "PBEsol": 1.32, "RPBE": 0.86, "optB86b-vdW": 1.12}, "agreement": "r²SCAN, PBEsol, RPBE and optB86b-vdW put it from 0.86 to 1.32 eV, a spread of 51% of r²SCAN's value.", "in r²SCAN": {"form": "The guest is on a site of Pd, 0.1 Å from its centre. Empty or shared site: Pd (2.9 Å from the guest). An atom of Pd (2.9 Å from the guest) lies off the sites, 2.35 Å from an atom of Si. An atom of Pd (3.0 Å from the guest) lies off the sites, 2.38 Å from an atom of Si.", "guest's nearest atoms' distances, Å": {"Si": [2.34, 2.37, 2.37, 2.4], "Pd": [2.9, 2.9, 2.93, 2.93, 2.95, 2.97, 2.99, 3.01]}, "guest's Bader charge, e": -0.62, "guest's Bader volume, Å³": 16.6, "guest's moment, μB": 0.0, "relaxation volume, Å³": 17.3, "atoms around the guest (x y z from it, Å)": "Si 2.25 -0.38 0.51; Si -0.95 1.41 1.64; Si -0.94 -2.17 0.16; Si -0.74 1.42 -1.79; Pd 1.01 -2.05 1.78; Pd 1.64 1.63 1.75; Pd -2.12 -0.76 -1.87; Pd 0.38 -2.26 -1.83; Pd -2.33 -0.70 1.66; Pd 2.24 -0.42 -1.90; Pd -0.11 2.99 0.03; Pd -2.63 1.46 -0.18; Pd 1.70 2.14 -1.82; Pd -0.05 -0.04 3.38", "strain energy of the fixed cell, eV": 0.12}}}, "compared": {"Pd-rich": {"lowest of these sites": {"r²SCAN": "Pd site", "PBEsol": "Pd site", "RPBE": "Pd site", "optB86b-vdW": "Pd site"}, "each route's highest saddle over the guest on its lowest site, eV": {"by Pd vacancies": {"r²SCAN": 2.88, "PBEsol": 3.12, "RPBE": 2.69, "optB86b-vdW": 2.92}}}, "Si-rich": {"lowest of these sites": {"r²SCAN": "Pd site", "PBEsol": "Pd site", "RPBE": "Pd site", "optB86b-vdW": "Pd site"}, "each route's highest saddle over the guest on its lowest site, eV": {"by Pd vacancies": {"r²SCAN": 1.84, "PBEsol": 1.97, "RPBE": 1.7, "optB86b-vdW": 1.91}}}}, "run_times": ["r²SCAN relaxation of the perfect supercell, in our DFT code (108 atoms): 83 s on 16 vCPUs (AMD EPYC).", "r²SCAN single points at the full cutoff, on the fine mesh with a search for lower electronic states, and on the coarse mesh, in our DFT code, 9 runs (108 to 109 atoms): 27 to 42 s each on one H100.", "single points in PBEsol, RPBE, optB86b-vdW, in our DFT code, 4 runs (108 to 109 atoms): 11 to 69 s each on one H100.", "relaxations of a reference crystal or molecule in each functional, in our DFT code, 8 runs (1 to 9 atoms): 6 to 83 s each on 8 vCPUs (AMD EPYC, Intel Xeon).", "a search for single sites' forms with the learned potential PET-OMat-S 1.0, which only proposes structures, 2 runs (108 atoms): 146 to 282 s each on 4 vCPUs (AMD EPYC).", "r²SCAN relaxations of one site, in our DFT code, 2 runs (108 atoms): 553 to 1,694 s each on 8 vCPUs (AMD EPYC 9755).", "a search for forms and paths with the learned potential PET-OMat-S 1.0, which only proposes structures, 2 runs (109 atoms): 1,179 to 1,481 s each on 8 vCPUs (AMD EPYC).", "a stretch of the search for the lowest path, which is many r²SCAN relaxations and elastic bands, in our DFT code (109 atoms): 889 s on one H100."]}